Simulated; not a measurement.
{"formula": "BaIn", "space_group": "Pmma", "property": "optical response and colour of a metal", "method": {"name": "r²SCAN", "program": "dft", "known_error": "In our tests on 21 metals, its reflectance near 633 nm missed the measured one by 4 percentage points in the median, but by 19 to 28 in copper, TiN and AuAl₂, and in an earlier test by 38 in VN."}, "notes": ["The spectrum is that of independent particles, without local fields or spin–orbit coupling. The free electrons' damping isn't calculated, but taken as 0.1 eV. The transitions between bands are smeared by 0.1 eV, and their lifetimes, which would smooth peaks and dips, are left out.", "A reflectance is a flat surface's at normal incidence, and the colour is that of its mirror reflection in daylight. They and ε are means over polarisations. The film is free-standing and has that mean ε, and the sunlight is AM1.5G. The sphere is far smaller than the wavelength, and a value for a range is a mean over photon energy. The dip is the lowest clear local minimum from 390 to 750 nm, and its place is only rough.", "The lowest plasmon is taken as the first energy at which ε₁ rises through zero with an ε₂ under 2, or under 5 if that zero is sharp. The strongest peak of energy loss can lie far higher. Over 8 eV ε₁ often grazes zero, so the plasmon can be many eV wide, and another zero could have counted. Its energy hasn't been tested against measurement."], "values": {"unscreened_plasma_energy_of_free_electrons_eV": 3.37, "least_unscreened_plasma_energy_over_polarisations_eV": 1.98, "polarisation_of_plasmon_and_onset": "along b", "lowest_plasmon_eV": 9.52, "interband_onset_eV": null, "reflectance_percent": {"450 nm": 56, "550 nm": 54, "633 nm": 51, "650 nm": 50}, "permittivity_at_633_nm": {"ε1": 3.6, "ε2": 20}, "dip_in_reflectance": {"wavelength_nm": 720, "reflectance_percent": 48}, "interband_ε2": {"0.5 eV": 15, "0.75 eV": 20, "1 eV": 25, "1.25 eV": 25, "1.5 eV": 17, "2 eV": 20, "3 eV": 11, "5 eV": 3.2}, "colour_CIELAB": {"L*": 79, "a*": -2, "b*": -2, "C*": 3}, "sunlight_absorbed_by_an_opaque_piece_percent": 45, "daylight_through_a_10_nm_film_percent": 23, "width_of_hyperbolic_range_eV": 0.06, "absorption_of_a_small_sphere_in_water_um2_per_um3": {"400 to 700 nm": 18, "700 to 1350 nm": 6.8}, "mean_interband_ε2_from_800_to_2500_nm": 21}, "structure": {"cell": {"a": 5.553, "b": 4.226, "c": 6.327}, "sites": [["Ba", "2e", 0.25, 0, 0.1967], ["In", "2f", 0.25, 0.5, 0.6571]], "relaxed_in": "r²SCAN", "starting_structure": "a calculated one from the Alexandria database"}, "ground_state": {"method": "r²SCAN", "program": "dft", "energy_above_hull_meV_per_atom": 28, "magnetic_order": "none"}, "notes_on_the_results": {"notes": ["The free electrons' plasma energy is 3.37 eV (2.3 along a, 5.0 along b and 2.0 along c). The plasmon is given for light polarised along b, where the crystal conducts best. That polarisation's ε₁ first rises through zero at 1.81 eV, but with an ε₂ of 12 that is too damped to count as a plasmon. The lowest zero that is sharp, or has little loss, is the plasmon at 9.52 eV.", "Up to 8 eV, the mean ε₂ of the transitions between bands has local peaks of 25 at 1.1 eV and 20 at 2.0 eV. For light polarised along b, the ε₂ of the transitions between bands is already over 1 at 0.3 eV, the lowest energy that is looked at, so no onset is given. A clear window, in which it stays under 1 just above the plasmon, is looked for only where the plasmon lies under 5 eV.", "At 633 nm, by axis, ε is 3.1 + 26i along a, −0.26 + 14i along b and 7.9 + 21i along c. Depending on the polarisation, it reflects 56% along a, 48% along b and 50% along c, a contrast of 8 points.", "The absorption of a small sphere of it in water has no strong, clear peak between 0.5 and 5 eV, but rises to 154 μm² per μm³ by 5 eV. The sphere's plasmon needs ε₁ near −3.5 and a small ε₂.", "From 0.64 eV to 0.70 eV the crystal is hyperbolic: ε₁ is negative for one polarisation and positive for another, and in both larger in size than ε₂. The loss matters least at 0.68 eV, where ε is 23 + 29i along a, −32 + 15i along b and 21 + 21i along c. Its lower end is set by the positive ε₁, and just beyond it ε is 21 + 21i along c. Its upper end is set by the positive ε₁, and just beyond it ε is 22 + 22i along c.", "The remaining notes are on the crystal's structure and ground state.", "The crystal lies 28 meV per atom above another structure of this formula, one from the Materials Project in space group Cmcm."]}, "run_times": {"this_property": ["r²SCAN single point with independent-particle optics (4 atoms, 400 k-points, 200-point k-mesh for the optics, 74 bands, k·p interpolation between the k-points): 59 s on 4 vCPUs (Intel Xeon)."]}}